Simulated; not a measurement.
{"material": "Hf₅Ge₃ on AlGaAs₂(110)", "family": "metallic compounds on III–V and II–VI semiconductors", "design": {"semiconductor": "AlGaAs2", "face": "(110)", "contact": "Hf5Ge3"}, "name": "Hf₅Ge₃ on AlGaAs₂(110)", "semiconductor": "AlGaAs2", "semiconductor_face": "(110)", "contact": "Hf5Ge3", "contact_structure": "Mn₅Si₃ type", "contact_space_group": "P6_3/mcm", "spin": "none, so any magnetic order is left out", "terminating_element": null, "segregated_element": null, "method": "Periodic cells of alternating semiconductor and contact, each with two interfaces and its own orientation of the contact, which takes the strain. The learned potential PET-MAD chose each cell's endings and arrangement. Our DFT code then relaxed all but the semiconductor's middle in r²SCAN (PAW, 480 eV). A barrier joins r²SCAN's Fermi level to the bulk's HSE06 band edges through the electrostatic potential in that middle, with spin–orbit coupling in the valence edge. It and the interface energy are means of the cell's two interfaces. The interface energy is against the bulk semiconductor and the strained contact, whose strain energy is the learned potential's, at the chemical potentials given, which are in the middle of any range that is left free, and against the pure element for any added atoms. That with no reservoir has each cell at the potentials that favour it least, of those that the two crystals allow with the difference between the two mixed elements held as given. A relaxation has settled once its forces are under 0.12 eV/Å and the next step promises under 0.03 eV, or once they are under 0.35 eV/Å and two steps have gained under 0.03 eV.", "check_against_measurements": {"summary": "This method failed its comparison with measurements on such contacts. Against 47 published barriers of cleanly laid contacts on III–V crystals, nearly all pure metals and two on an antimony-covered face, it was 0.30 eV off (root mean square), and 0.19 eV too low on average. The difference between two contacts on one crystal was 0.22 eV off, which is worse than the 0.17 eV of predicting none, though the difference between two semiconductors under one metal did beat that. These compounds, the ordered alloys and interface energies are unchecked. So these values are this method's, and aren't known to be a real contact's.", "properties": {}}, "notes": ["arsenic's chemical potential is against its layers as r²SCAN relaxed them, which lie much further apart than in grey arsenic", "every interface is clean and at 0 K; the search lets the outer 3 to 4 Å of each crystal mix, which for a reactive metal can take up most or all of the contact, as that may be only 11 Å thick", "the search is short and can miss the lowest arrangement, and the barriers have no image lowering or band bending", "the k-mesh is shifted to leave out the zone's centre, so states at a band's very edge aren't sampled; a negative barrier means that the Fermi level lies in the band, and its size is rough", "VASP supplied the band edges' small steps from the k-mesh to the true extrema, and the spin–orbit shift", "the two mixed elements' chemical potentials differ as the energies of formation of AlAs and GaAs do, or as nearly as the contact allows", "AlGaAs₂ is an ordered crystal, which stands for the alloy with equal parts", "a parent compound's calculated gap is 0.2 to 0.4 eV too narrow, so this crystal's is probably narrower than the real alloy's"], "caution": "Some of these results are doubtful; see the notes after them.", "electron_barrier_eV": 0.71, "hole_barrier_eV": 1.03, "hse06_band_gap_eV": 1.74, "interface_energy_J_per_m2": 0.33, "interface_energy_with_no_reservoir_J_per_m2": 1.2, "values_are": "means over the cells", "cells_without_a_result": 0, "barrier_standard_error_eV": 0.14, "barrier_standard_error_is": "from the 0.14 eV by which such a contact's cells usually scatter", "chemical_potentials_against_the_elements_eV": {"Al": -0.79, "Ga": -0.45, "As": -0.45, "Hf": -0.59, "Ge": -0.98}, "cells": [{"contact_face": "(10-10)", "contact_strains_percent": [2.4, 0.9], "area_angstrom2": 45.5, "formula": "Al11As28Ga13Ge13Hf27", "electron_barrier_eV": 0.71, "hole_barrier_eV": 1.03, "interface_energy_J_per_m2": 0.33, "rough_electron_barriers_at_the_semiconductors_upper_and_lower_faces_from_the_field_in_its_middle_eV": [0.76, 0.66], "k_mesh": [6, 4, 1], "largest_force_eV_per_angstrom": 0.053, "relaxation_settled": true, "thickest_mixed_layer_angstrom": 2.0, "contact_atoms": 40, "contact_atoms_over_3.6_angstrom_from_the_semiconductors": 26, "structure_from_the_learned_potential": {"lattice_angstrom": [[0.0, 5.667, 0.0], [-8.029, 0.0, 0.0], [-2.183, 1.096, 43.099]], "species": ["Ge", "Ge", "Hf", "Hf", "Hf", "Hf", "As", "Hf", "Hf", "Ge", "As", "As", "As", "Ga", "Ga", "Al", "Al", "As", "As", "Ga", "As", "Ga", "As", "Al", "Al", "As", "As", "Ga", "As", "Ga", "As", "Al", "Al", "As", "As", "Ga", "As", "Ga", "As", "Al", "Al", "As", "As", "Ga", "As", "Ga", "As", "As", "As", "Al", "Al", "Ga", "As", "Ga", "As", "As", "Al", "Hf", "As", "As", "Ga", "As", "Hf", "Hf", "Hf", "Hf", "Hf", "Ge", "Ge", "Hf", "Hf", "Hf", "Hf", "Hf", "Ge", "Ge", "Ge", "Ge", "Hf", "Hf", "Hf", "Hf", "Ge", "Hf", "Ge", "Hf", "Hf", "Hf", "Hf", "Hf", "Ge", "Ge"], "cartesian_positions_angstrom": [[-2.177, 2.925, -15.12], [-5.334, 5.765, -15.121], [-7.757, 4.34, -14.785], [-7.744, 1.524, -14.69], [-2.763, 5.826, -14.156], [-4.784, 2.877, -14.112], [-0.633, 5.641, -12.53], [-1.632, 2.843, -12.461], [-5.898, 5.775, -12.438], [-6.905, 2.987, -12.405], [-3.723, 4.348, -12.017], [-5.963, 1.456, -10.131], [-2.0, 1.61, -10.035], [-0.055, 5.806, -9.96], [-3.905, 5.717, -9.922], [-6.019, 2.818, -8.051], [-2.006, 2.858, -7.982], [-8.02, 4.235, -8.078], [-4.017, 4.23, -8.0], [-4.015, 0.0, -6.022], [-6.022, 1.422, -6.022], [0.0, 0.0, -6.022], [-2.007, 1.422, -6.022], [-6.022, 2.833, -4.015], [-2.007, 2.833, -4.015], [-4.015, 4.245, -4.015], [0.0, 4.245, -4.015], [-4.015, 0.0, -2.007], [-6.022, 1.422, -2.007], [0.0, 0.0, -2.007], [-2.007, 1.422, -2.007], [-6.022, 2.833, 0.0], [-2.007, 2.833, 0.0], [-4.015, 4.245, 0.0], [0.0, 4.245, 0.0], [-4.015, 0.0, 2.007], [-6.022, 1.422, 2.007], [0.0, 0.0, 2.007], [-2.007, 1.422, 2.007], [-6.022, 2.833, 4.015], [-2.007, 2.833, 4.015], [-4.015, 4.245, 4.015], [0.0, 4.245, 4.015], [-4.015, 0.0, 6.022], [-6.022, 1.422, 6.022], [0.0, 0.0, 6.022], [-2.007, 1.422, 6.022], [-4.038, 4.248, 7.997], [-8.031, 4.248, 8.078], [-1.998, 2.833, 8.011], [-6.048, 2.831, 8.048], [-4.051, 5.802, 9.903], [-1.894, 1.302, 9.924], [-7.901, 5.531, 10.218], [-5.847, 1.87, 10.369], [-4.471, 3.843, 11.459], [-2.295, 2.759, 11.785], [-6.07, 5.709, 12.339], [-0.457, 4.164, 12.761], [-3.645, 1.098, 13.166], [-4.451, 4.085, 14.259], [-7.527, 1.257, 14.368], [-1.936, 2.624, 14.69], [-1.9, 5.444, 14.71], [-7.017, 4.036, 15.194], [-5.054, 1.228, 15.399], [-3.928, 4.028, 16.926], [-1.043, 4.016, 16.959], [-2.838, 1.208, 16.963], [-8.011, 1.182, 17.01], [-4.944, 1.197, 18.706], [-6.953, 4.019, 18.674], [-1.936, 5.444, 19.25], [-1.935, 2.612, 19.265], [-7.513, 1.19, 19.654], [-4.381, 4.03, 19.622], [-3.491, 1.193, 21.154], [-0.361, 4.032, 21.143], [-5.941, 2.611, 21.527], [-5.938, 5.443, 21.528], [-0.925, 1.194, 22.106], [-2.939, 4.029, 22.087], [-6.828, 1.188, 23.817], [-3.98, 1.197, 23.818], [-5.049, 4.032, 23.817], [-7.898, 4.023, 23.813], [-0.928, 1.192, 25.517], [-2.922, 4.024, 25.518], [-5.94, 5.445, 26.123], [-5.942, 2.61, 26.099], [-3.494, 1.209, 26.483], [-0.35, 4.013, 26.478]]}, "structure_relaxed_in_r2scan": {"lattice_angstrom": [[0.0, 5.667, 0.0], [-8.029, 0.0, 0.0], [-2.071, 1.07, 43.076]], "species": ["Ge", "Ge", "Hf", "Hf", "Hf", "Hf", "As", "Hf", "Hf", "Ge", "As", "As", "As", "Ga", "Ga", "Al", "Al", "As", "As", "Ga", "As", "Ga", "As", "Al", "Al", "As", "As", "Ga", "As", "Ga", "As", "Al", "Al", "As", "As", "Ga", "As", "Ga", "As", "Al", "Al", "As", "As", "Ga", "As", "Ga", "As", "As", "As", "Al", "Al", "Ga", "As", "Ga", "As", "As", "Al", "Hf", "As", "As", "Ga", "As", "Hf", "Hf", "Hf", "Hf", "Hf", "Ge", "Ge", "Hf", "Hf", "Hf", "Hf", "Hf", "Ge", "Ge", "Ge", "Ge", "Hf", "Hf", "Hf", "Hf", "Ge", "Hf", "Ge", "Hf", "Hf", "Hf", "Hf", "Hf", "Ge", "Ge"], "cartesian_positions_angstrom": [[-2.263, 2.883, -15.108], [-5.43, 5.775, -15.117], [-7.862, 4.339, -14.822], [-7.834, 1.516, -14.701], [-2.876, 5.83, -14.108], [-4.845, 2.834, -14.069], [-0.689, 5.606, -12.562], [-1.742, 2.815, -12.45], [-5.952, 5.783, -12.421], [-7.058, 3.053, -12.424], [-3.83, 4.296, -11.973], [-5.963, 1.477, -10.12], [-2.003, 1.565, -10.025], [-0.028, 5.782, -9.994], [-3.926, 5.724, -9.923], [-6.019, 2.827, -8.049], [-1.996, 2.859, -7.994], [-8.017, 4.25, -8.066], [-4.011, 4.234, -7.998], [-4.015, 0.0, -6.022], [-6.022, 1.422, -6.022], [0.0, 0.0, -6.022], [-2.007, 1.422, -6.022], [-6.022, 2.833, -4.015], [-2.007, 2.833, -4.015], [-4.015, 4.245, -4.015], [0.0, 4.245, -4.015], [-4.015, 0.0, -2.007], [-6.022, 1.422, -2.007], [0.0, 0.0, -2.007], [-2.007, 1.422, -2.007], [-6.022, 2.833, 0.0], [-2.007, 2.833, 0.0], [-4.015, 4.245, 0.0], [0.0, 4.245, 0.0], [-4.015, 0.0, 2.007], [-6.022, 1.422, 2.007], [0.0, 0.0, 2.007], [-2.007, 1.422, 2.007], [-6.022, 2.833, 4.015], [-2.007, 2.833, 4.015], [-4.015, 4.245, 4.015], [0.0, 4.245, 4.015], [-4.015, 0.0, 6.022], [-6.022, 1.422, 6.022], [0.0, 0.0, 6.022], [-2.007, 1.422, 6.022], [-4.045, 4.252, 7.992], [-8.038, 4.27, 8.065], [-2.0, 2.841, 8.025], [-6.063, 2.826, 8.061], [-4.045, 5.827, 9.902], [-1.91, 1.389, 10.003], [-7.911, 5.594, 10.166], [-5.944, 1.76, 10.339], [-4.494, 3.901, 11.41], [-2.355, 2.88, 11.894], [-6.126, 5.669, 12.394], [-0.293, 4.069, 12.837], [-3.57, 1.028, 13.18], [-4.268, 4.051, 14.184], [-7.455, 1.284, 14.429], [-1.836, 2.575, 14.728], [-1.815, 5.394, 14.726], [-6.89, 4.042, 15.288], [-4.986, 1.164, 15.423], [-3.919, 3.976, 16.942], [-1.022, 3.979, 16.992], [-2.795, 1.165, 16.984], [-7.99, 1.138, 17.049], [-4.933, 1.142, 18.71], [-6.929, 3.968, 18.698], [-1.9, 5.405, 19.273], [-1.888, 2.572, 19.277], [-7.5, 1.147, 19.69], [-4.332, 3.994, 19.644], [-3.47, 1.157, 21.139], [-0.313, 3.991, 21.146], [-5.903, 2.573, 21.529], [-5.904, 5.409, 21.524], [-0.902, 1.16, 22.131], [-2.902, 3.997, 22.105], [-6.782, 1.152, 23.821], [-3.95, 1.167, 23.81], [-5.041, 4.0, 23.818], [-7.874, 3.991, 23.817], [-0.902, 1.154, 25.498], [-2.894, 3.983, 25.509], [-5.918, 5.409, 26.121], [-5.906, 2.574, 26.11], [-3.484, 1.17, 26.487], [-0.309, 3.965, 26.501]]}}], "notes_on_the_results": {"notes": ["in cell 1 the two interfaces together are rich in the semiconductor's anions, as the search could choose among a face's endings and add atoms; a real contact with fewer to draw on could have another barrier", "in its cell the two crystals have mixed, so the interface isn't abrupt: the barrier there is that of the mixed layer found, and not of the contact's own crystal and face, and the interface energy includes the heat of that reaction, as far as this thin cell and short search let it go", "the search could add or remove atoms at the chemical potentials given, as if from a reservoir, and the interface energy includes what that gained; had the two crystals been their only source, with pure elements left over or the alloy's proportions shifted, the same cells would give 1.20 J/m², or less if those elements reacted in turn"]}, "run_times": ["structure search with the learned potential PET-MAD (92 atoms): 352 s on 16 vCPUs (Intel Xeon).", "r²SCAN relaxation in our DFT code (92 atoms): 197 s on 16 vCPUs (AMD EPYC).", "r²SCAN single point in our DFT code (92 atoms): 1,158 s on 16 vCPUs (AMD EPYC)."]}